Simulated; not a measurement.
{"material": "amorphous Al₀.₈Si₀.₂O₁.₆ on monolayer WSe₂", "family": "amorphous insulators on monolayer channels", "design": {"channel": "WSe2", "host": "Al", "guest": "Si", "share": 0.2, "nitrogen": 0}, "what": "one periodic stack of amorphous Al₀.₈Si₀.₂O₁.₆ and monolayer WSe₂, with two interfaces", "formula": "Al44W12H8O92Se24Si11", "method": "A stack is periodic, with one perfect trigonal prismatic sheet of 12 formula units between the two faces of a film of the insulator. The film was melted and quenched alone by the learned potential PET-MAD, with every mass set to 25 u, and four hydrogens on each face, which extra anions balance (two H₂O in an oxide). Restraints kept it within 21 Å, the anions apart, and each hydrogen on an anion near its face. That potential, with D3's dispersion, laid the sheet on the film and set the stack's height. Then r²SCAN+rVV10 relaxed its atoms for up to about eight steps at Γ, and r²SCAN at one other k-point lined up the sheet and the film's middle by the potentials at their atoms. The insulator's edges are medians over 6 cells of the glass alone, which PET-MAD quenched and r²SCAN relaxed. They are from PBE0 with 1/ε∞ of exact exchange, in one snapshot of PET-MAD's zero-point and 300 K vibrations. The sheet is cut from the 2H crystal, as r²SCAN+rVV10 relaxes that. Its edges are the free sheet's in HSE06, each moved as spin–orbit coupling moves r²SCAN's. The code is our DFT code, but for the crystal, the spin–orbit shifts and the glass's ε∞, which are VASP's.", "check_against_measurements": {"summary": "This method failed its check, against 20 barriers for holes by photoemission on MoS₂ and WS₂ of one or more layers. A change of insulator was 1.31 eV off (root mean square), where 0.5 was allowed and predicting no change gives 1.28. The values were 1.0 eV off, and the worst, one each of TiO₂ and ZnO, 2.5 eV. Three changes of channel on silica were 0.95 eV off, against 0.57. Six conduction edges by internal photoemission were from 0.4 eV too low to 1.4 eV too high. These figures are from before hydrogen was tethered to the anions in the melt. The channel's gap, which the barrier for electrons subtracts, is unchecked, as are the density, the permittivity and the bonds.", "properties": {}}, "caveats": ["The barriers rest on the dipoles of the film's faces, which the potential and the assumed amount of hydrogen set, and the standard errors leave that out. The potential feels no long-range field, and nothing keeps a film unpolarised. So a stack's barriers are for the film's middle, between faces whose own can differ by 2 eV. An insulator that is grown on a sheet may meet it quite differently, and its screening of the sheet's gap isn't included.", "A stack has a gap if r²SCAN gives it over 0.3 eV at its one k-point. The others are averaged in, and the mean is unsound if they are the majority.", "By our own rule, a cell is partly crystallised if its cations' strongest Bragg peak is over half a perfect crystal's. Glassy ones have 0.15 to 0.4 of it, and some lie between.", "The hybrid's gaps of these glasses can miss those of real films by about 2 eV either way. Silica's is 9.9 eV against a measured 8.9 (Afanas'ev and Stesmans, 2000).", "The quick quench leaves defects in some films, such as molecules of water, or silicon with under four anions."], "this_stack": {"electron_barrier_ev": 0.681, "hole_barrier_ev": 5.086, "r2scan_gap_at_one_k_point_ev": 2.198}, "mean_of_all_stacks": {"electron_barrier_ev": 1.644, "hole_barrier_ev": 4.126, "percent_with_a_gap": 100.0}, "partly_crystallised": false, "strongest_bragg_peak_of_the_cations": 0.187, "closest_pair_across_without_hydrogen": {"atoms": "Se–O", "angstrom": 2.93}, "hydrogens_on_no_anion": 0, "oxygens_with_two_or_more_hydrogens": 0, "silicons_with_under_four_anions": 0, "quench_ps": 13.8, "structure_from_learned_potential": {"lattice_angstrom": [[11.424, 0.0, 0.0], [-5.712, 9.894, 0.0], [0.0, 0.0, 26.65]], "sites_fractional": [["W", 0.1513, 0.6722, 0.0585], ["Se", 0.8164, 0.3364, 0.9979], ["Se", 0.8195, 0.3392, 0.1224], ["W", 0.3175, 0.0035, 0.0602], ["Se", 0.9833, 0.6705, 0.9967], ["Se", 0.985, 0.6704, 0.1217], ["W", 0.1498, 0.1695, 0.0602], ["Se", 0.817, 0.8375, 0.9974], ["Se", 0.8176, 0.837, 0.1223], ["W", 0.3182, 0.5047, 0.0591], ["Se", 0.9839, 0.1694, 0.9971], ["Se", 0.9832, 0.1709, 0.1218], ["W", 0.4843, 0.8376, 0.0602], ["Se", 0.1521, 0.5042, 0.9963], ["Se", 0.151, 0.5065, 0.1203], ["W", 0.4841, 0.3368, 0.0602], ["Se", 0.1515, 0.0037, 0.9974], ["Se", 0.1498, 0.0028, 0.1222], ["W", 0.6509, 0.6706, 0.0599], ["Se", 0.3166, 0.3354, 0.9984], ["Se", 0.3171, 0.3377, 0.122], ["W", 0.8173, 0.0039, 0.06], ["Se", 0.4851, 0.672, 0.9974], ["Se", 0.484, 0.6701, 0.1223], ["W", 0.6501, 0.1716, 0.0612], ["Se", 0.3198, 0.8389, 0.9968], ["Se", 0.3171, 0.8364, 0.1219], ["W", 0.8172, 0.5045, 0.0596], ["Se", 0.4839, 0.1699, 0.9983], ["Se", 0.4831, 0.1709, 0.1232], ["W", 0.9839, 0.8365, 0.0596], ["Se", 0.6493, 0.5036, 0.9974], ["Se", 0.6512, 0.5042, 0.1224], ["W", 0.9845, 0.3374, 0.0592], ["Se", 0.65, 0.0061, 0.9994], ["Se", 0.6512, 0.0042, 0.123], ["O", 0.8622, 0.6756, 0.5962], ["O", 0.5013, 0.1932, 0.7977], ["Al", 0.6191, 0.791, 0.7437], ["O", 0.8034, 0.0532, 0.4676], ["O", 0.2157, 0.6262, 0.7298], ["O", 0.6711, 0.1848, 0.4341], ["O", 0.6148, 0.2786, 0.888], ["O", 0.358, 0.4476, 0.7042], ["Al", 0.1886, 0.3452, 0.4253], ["O", 0.3448, 0.4061, 0.3958], ["O", 0.2098, 0.2283, 0.577], ["Al", 0.6902, 0.6661, 0.314], ["Al", 0.253, 0.7772, 0.5452], ["O", 0.8075, 0.0609, 0.3651], ["O", 0.8607, 0.4019, 0.3841], ["Al", 0.7793, 0.3367, 0.689], ["O", 0.9833, 0.3332, 0.3105], ["Al", 0.4581, 0.8503, 0.8312], ["O", 0.1421, 0.612, 0.5086], ["O", 0.6338, 0.6042, 0.4411], ["O", 0.616, 0.635, 0.754], ["O", 0.1303, 0.3476, 0.2121], ["O", 0.2164, 0.1233, 0.3341], ["O", 0.0373, 0.6091, 0.3466], ["Al", 0.5457, 0.5286, 0.5718], ["Al", 0.2742, 0.9389, 0.6386], ["Al", 0.4494, 0.5951, 0.859], ["O", 0.374, 0.8643, 0.7744], ["O", 0.6884, 0.9526, 0.9016], ["O", 0.7916, 0.8937, 0.7296], ["Al", 0.8819, 0.5743, 0.3839], ["Si", 0.8888, 0.9142, 0.7758], ["O", 0.5204, 0.3699, 0.7187], ["O", 0.3934, 0.6466, 0.3604], ["O", 0.9089, 0.4951, 0.5573], ["O", 0.2178, 0.4219, 0.4846], ["O", 0.8904, 0.3521, 0.6388], ["O", 0.8693, 0.766, 0.7999], ["O", 0.5482, 0.9122, 0.412], ["O", 0.4253, 0.023, 0.2535], ["Al", 0.1882, 0.4944, 0.7836], ["Al", 0.1104, 0.3179, 0.2749], ["Al", 0.4981, 0.2086, 0.7317], ["Al", 0.8712, 0.5318, 0.6154], ["Al", 0.5777, 0.4448, 0.66], ["O", 0.9421, 0.1593, 0.6099], ["O", 0.6426, 0.6911, 0.856], ["O", 0.0055, 0.7507, 0.4083], ["O", 0.7543, 0.5885, 0.3548], ["O", 0.1392, 0.3845, 0.653], ["Al", 0.5865, 0.4943, 0.3902], ["O", 0.6252, 0.603, 0.6314], ["O", 0.5127, 0.9004, 0.3105], ["O", 0.3757, 0.7619, 0.5753], ["O", 0.3664, 0.1705, 0.5242], ["Al", 0.0187, 0.8031, 0.6199], ["O", 0.1232, 0.3435, 0.7503], ["Si", 0.0081, 0.466, 0.5273], ["Al", 0.3005, 0.0338, 0.4837], ["Al", 0.1707, 0.0496, 0.7115], ["Si", 0.7313, 0.5893, 0.481], ["O", 0.1964, 0.9268, 0.8253], ["Al", 0.0552, 0.6086, 0.7109], ["Si", 0.3548, 0.7801, 0.7208], ["O", 0.4971, 0.1201, 0.3407], ["Al", 0.6041, 0.3437, 0.8308], ["O", 0.4029, 0.6989, 0.4799], ["O", 0.3568, 0.5274, 0.8], ["O", 0.4714, 0.3603, 0.6024], ["O", 0.7034, 0.1382, 0.2839], ["O", 0.6332, 0.2002, 0.7076], ["Al", 0.016, 0.0775, 0.5819], ["O", 0.677, 0.7914, 0.3524], ["Al", 0.2323, 0.5826, 0.4556], ["Al", 0.4057, 0.8402, 0.4518], ["Al", 0.0722, 0.0334, 0.2979], ["O", 0.1732, 0.8414, 0.5838], ["Al", 0.227, 0.3843, 0.5484], ["O", 0.5341, 0.4472, 0.8165], ["O", 0.1401, 0.4654, 0.4034], ["O", 0.4509, 0.9916, 0.8543], ["O", 0.3261, 0.0714, 0.7344], ["Al", 0.7621, 0.7529, 0.5972], ["O", 0.7721, 0.4907, 0.815], ["O", 0.8705, 0.9796, 0.8258], ["O", 0.728, 0.4373, 0.6531], ["O", 0.1851, 0.7476, 0.2362], ["O", 0.6518, 0.5089, 0.5296], ["Al", 0.3572, 0.0134, 0.8003], ["O", 0.0555, 0.1851, 0.4258], ["O", 0.5231, 0.5251, 0.3316], ["O", 0.3889, 0.5196, 0.5593], ["O", 0.3525, 0.1066, 0.6204], ["O", 0.8068, 0.5152, 0.451], ["Al", 0.8551, 0.1579, 0.3074], ["O", 0.3211, 0.8505, 0.6762], ["O", 0.1417, 0.9707, 0.2492], ["Al", 0.6997, 0.6128, 0.8094], ["Si", 0.9841, 0.836, 0.4538], ["O", 0.0161, 0.6471, 0.6524], ["O", 0.3954, 0.4724, 0.9055], ["Al", 0.0201, 0.4497, 0.3584], ["O", 0.3658, 0.0736, 0.4205], ["Si", 0.3522, 0.2119, 0.5812], ["Si", 0.9513, 0.0727, 0.4637], ["O", 0.6032, 0.8638, 0.8012], ["O", 0.932, 0.3655, 0.4818], ["O", 0.4073, 0.7183, 0.8711], ["Al", 0.4608, 0.6972, 0.5441], ["O", 0.9095, 0.4483, 0.7304], ["O", 0.0744, 0.3947, 0.5654], ["Si", 0.3712, 0.4999, 0.346], ["Al", 0.803, 0.3578, 0.4455], ["O", 0.9298, 0.9082, 0.6033], ["Al", 0.2547, 0.9023, 0.2637], ["Al", 0.1519, 0.759, 0.3752], ["O", 0.92, 0.9294, 0.429], ["Si", 0.5414, 0.0469, 0.2936], ["Al", 0.8414, 0.9201, 0.3678], ["Al", 0.0519, 0.8286, 0.7941], ["O", 0.2537, 0.7378, 0.4189], ["O", 0.0262, 0.6827, 0.7646], ["Al", 0.9312, 0.5132, 0.7938], ["O", 0.2363, 0.8928, 0.333], ["O", 0.6995, 0.6822, 0.2509], ["Al", 0.4586, 0.4765, 0.7585], ["Al", 0.315, 0.0625, 0.3551], ["O", 0.1708, 0.1879, 0.6879], ["Al", 0.7099, 0.0575, 0.4194], ["O", 0.1231, 0.9221, 0.6658], ["Al", 0.5377, 0.188, 0.4024], ["O", 0.5702, 0.3453, 0.4066], ["O", 0.1277, 0.9352, 0.4764], ["O", 0.9342, 0.8954, 0.3241], ["Si", 0.0013, 0.3144, 0.6218], ["O", 0.2578, 0.4233, 0.305], ["O", 0.4836, 0.7666, 0.7087], ["O", 0.0604, 0.4963, 0.8188], ["O", 0.6285, 0.7295, 0.5554], ["Al", 0.7104, 0.8707, 0.8516], ["O", 0.9975, 0.1368, 0.2825], ["O", 0.8674, 0.7377, 0.492], ["Al", 0.5296, 0.8068, 0.3563], ["Si", 0.1997, 0.3384, 0.7007], ["O", 0.0083, 0.0718, 0.5171], ["O", 0.0444, 0.964, 0.7576], ["O", 0.3492, 0.9105, 0.4984], ["H", 0.2419, 0.7206, 0.2194], ["H", 0.213, 0.4275, 0.2031], ["H", 0.7759, 0.7525, 0.2338], ["H", 0.1209, 0.9674, 0.2137], ["H", 0.6833, 0.3316, 0.9121], ["H", 0.5184, 0.0709, 0.8719], ["H", 0.7563, 0.0466, 0.9021], ["H", 0.3895, 0.3898, 0.8946]]}, "structure_after_r2scan": {"lattice_angstrom": [[11.424, 0.0, 0.0], [-5.712, 9.894, 0.0], [0.0, 0.0, 26.65]], "sites_fractional": [["W", 0.1037, 0.6853, 0.0624], ["Se", 0.7706, 0.3507, 0.0015], ["Se", 0.7707, 0.3509, 0.126], ["W", 0.2712, 0.0181, 0.063], ["Se", 0.9363, 0.6842, 0.0], ["Se", 0.9375, 0.684, 0.1261], ["W", 0.1028, 0.1841, 0.0637], ["Se", 0.7705, 0.8503, 0.0006], ["Se", 0.7696, 0.8501, 0.1257], ["W", 0.2715, 0.5177, 0.0625], ["Se", 0.9369, 0.1837, 0.0004], ["Se", 0.9357, 0.1833, 0.1261], ["W", 0.4376, 0.8502, 0.063], ["Se", 0.1039, 0.5175, 0.0001], ["Se", 0.1045, 0.5198, 0.1245], ["W", 0.4376, 0.3504, 0.0624], ["Se", 0.1033, 0.0175, 0.0008], ["Se", 0.1035, 0.0168, 0.1256], ["W", 0.6031, 0.6832, 0.0629], ["Se", 0.2683, 0.3487, 0.0005], ["Se", 0.2729, 0.3511, 0.1249], ["W", 0.7701, 0.0174, 0.0631], ["Se", 0.4377, 0.6841, 0.9997], ["Se", 0.4371, 0.6835, 0.1258], ["W", 0.6027, 0.1836, 0.0637], ["Se", 0.2714, 0.8516, 1.0], ["Se", 0.2711, 0.8516, 0.1252], ["W", 0.7707, 0.5182, 0.0634], ["Se", 0.4371, 0.1833, 0.0], ["Se", 0.4368, 0.1848, 0.126], ["W", 0.9365, 0.8496, 0.0633], ["Se", 0.6046, 0.5175, 1.0], ["Se", 0.603, 0.5167, 0.1257], ["W", 0.9375, 0.3502, 0.0633], ["Se", 0.6031, 0.0182, 0.0008], ["Se", 0.6034, 0.0168, 0.1261], ["O", 0.8748, 0.673, 0.5959], ["O", 0.5138, 0.1907, 0.7964], ["Al", 0.6289, 0.7884, 0.7439], ["O", 0.8172, 0.051, 0.4658], ["O", 0.2275, 0.6248, 0.7295], ["O", 0.6836, 0.1808, 0.4325], ["O", 0.6136, 0.2701, 0.8883], ["O", 0.3723, 0.4454, 0.7029], ["Al", 0.203, 0.3423, 0.4248], ["O", 0.3599, 0.4043, 0.3955], ["O", 0.2226, 0.226, 0.5754], ["Al", 0.7042, 0.6607, 0.3124], ["Al", 0.2654, 0.7756, 0.5444], ["O", 0.8214, 0.0567, 0.3635], ["O", 0.8729, 0.399, 0.3839], ["Al", 0.7904, 0.3328, 0.6881], ["O", 0.9943, 0.3255, 0.3124], ["Al", 0.4693, 0.8494, 0.8317], ["O", 0.1545, 0.6095, 0.5074], ["O", 0.648, 0.602, 0.44], ["O", 0.6274, 0.6328, 0.7535], ["O", 0.1194, 0.365, 0.2135], ["O", 0.2309, 0.1213, 0.3323], ["O", 0.0494, 0.6044, 0.3466], ["Al", 0.5588, 0.527, 0.5711], ["Al", 0.2863, 0.9373, 0.6383], ["Al", 0.4586, 0.5911, 0.859], ["O", 0.3862, 0.864, 0.7737], ["O", 0.681, 0.946, 0.8999], ["O", 0.8008, 0.8907, 0.7288], ["Al", 0.8954, 0.5711, 0.3832], ["Si", 0.8977, 0.9109, 0.775], ["O", 0.534, 0.3673, 0.718], ["O", 0.4064, 0.6414, 0.3583], ["O", 0.9215, 0.4934, 0.5566], ["O", 0.2316, 0.4198, 0.4841], ["O", 0.9058, 0.3525, 0.6384], ["O", 0.8796, 0.7629, 0.7989], ["O", 0.5617, 0.9074, 0.411], ["O", 0.4358, 0.0171, 0.2526], ["Al", 0.2007, 0.4921, 0.7833], ["Al", 0.1206, 0.3181, 0.2735], ["Al", 0.5103, 0.2053, 0.7307], ["Al", 0.8845, 0.5291, 0.6151], ["Al", 0.59, 0.442, 0.6593], ["O", 0.9552, 0.1585, 0.6089], ["O", 0.6524, 0.6896, 0.8551], ["O", 0.019, 0.7475, 0.4076], ["O", 0.7677, 0.5848, 0.3541], ["O", 0.1563, 0.3838, 0.6503], ["Al", 0.5997, 0.4913, 0.3893], ["O", 0.6378, 0.6003, 0.6308], ["O", 0.5268, 0.8974, 0.3103], ["O", 0.3881, 0.7593, 0.5737], ["O", 0.3792, 0.1689, 0.5227], ["Al", 0.0307, 0.8, 0.6198], ["O", 0.135, 0.344, 0.7478], ["Si", 0.0202, 0.4642, 0.5261], ["Al", 0.3141, 0.0319, 0.4821], ["Al", 0.1815, 0.048, 0.711], ["Si", 0.7449, 0.5874, 0.4803], ["O", 0.2064, 0.9269, 0.823], ["Al", 0.0661, 0.6051, 0.711], ["Si", 0.3661, 0.7787, 0.7207], ["O", 0.5101, 0.1157, 0.3394], ["Al", 0.6132, 0.3399, 0.8313], ["O", 0.416, 0.6958, 0.4787], ["O", 0.3674, 0.521, 0.7992], ["O", 0.4842, 0.3579, 0.6013], ["O", 0.7158, 0.1339, 0.2826], ["O", 0.6431, 0.1953, 0.7052], ["Al", 0.0268, 0.0736, 0.5817], ["O", 0.6914, 0.7871, 0.3507], ["Al", 0.2456, 0.5796, 0.4547], ["Al", 0.4188, 0.8371, 0.4505], ["Al", 0.0879, 0.0321, 0.2954], ["O", 0.1852, 0.8386, 0.5833], ["Al", 0.24, 0.3828, 0.548], ["O", 0.5456, 0.4443, 0.8156], ["O", 0.1529, 0.4616, 0.4031], ["O", 0.4583, 0.9887, 0.8538], ["O", 0.3375, 0.07, 0.733], ["Al", 0.7745, 0.7498, 0.5973], ["O", 0.7826, 0.4874, 0.8154], ["O", 0.8787, 0.9752, 0.8252], ["O", 0.7397, 0.4335, 0.6516], ["O", 0.1996, 0.7286, 0.2467], ["O", 0.6636, 0.5064, 0.5286], ["Al", 0.3689, 0.0116, 0.7998], ["O", 0.0724, 0.1805, 0.4264], ["O", 0.5368, 0.5209, 0.3306], ["O", 0.4021, 0.5179, 0.5584], ["O", 0.3643, 0.1037, 0.6187], ["O", 0.8201, 0.513, 0.4506], ["Al", 0.8677, 0.1525, 0.305], ["O", 0.3325, 0.8482, 0.6755], ["O", 0.1567, 0.9674, 0.247], ["Al", 0.7099, 0.61, 0.8095], ["Si", 0.9979, 0.8333, 0.4528], ["O", 0.0279, 0.645, 0.6524], ["O", 0.4099, 0.4749, 0.9071], ["Al", 0.0319, 0.4454, 0.3583], ["O", 0.3787, 0.0714, 0.4188], ["Si", 0.3649, 0.2099, 0.5798], ["Si", 0.9641, 0.0678, 0.4632], ["O", 0.6129, 0.8621, 0.8007], ["O", 0.943, 0.3624, 0.481], ["O", 0.4112, 0.7109, 0.8682], ["Al", 0.4741, 0.6951, 0.543], ["O", 0.9186, 0.4453, 0.7299], ["O", 0.0869, 0.3934, 0.5641], ["Si", 0.3841, 0.4943, 0.3445], ["Al", 0.8132, 0.354, 0.4449], ["O", 0.941, 0.9051, 0.6038], ["Al", 0.2656, 0.8939, 0.2614], ["Al", 0.1653, 0.7556, 0.3735], ["O", 0.9323, 0.9251, 0.4279], ["Si", 0.5536, 0.0419, 0.2919], ["Al", 0.8559, 0.9166, 0.3659], ["Al", 0.0615, 0.8261, 0.7927], ["O", 0.267, 0.7344, 0.4175], ["O", 0.0362, 0.6794, 0.764], ["Al", 0.9407, 0.5095, 0.7937], ["O", 0.2485, 0.8894, 0.3315], ["O", 0.7145, 0.6744, 0.2498], ["Al", 0.4709, 0.474, 0.7582], ["Al", 0.3283, 0.0587, 0.3528], ["O", 0.183, 0.1864, 0.6866], ["Al", 0.7231, 0.0539, 0.4175], ["O", 0.1354, 0.9206, 0.6651], ["Al", 0.5507, 0.1849, 0.4007], ["O", 0.5856, 0.3429, 0.4058], ["O", 0.1411, 0.934, 0.4754], ["O", 0.9523, 0.8952, 0.3232], ["Si", 0.0156, 0.3138, 0.6208], ["O", 0.2704, 0.4138, 0.3041], ["O", 0.4941, 0.7639, 0.7084], ["O", 0.071, 0.4924, 0.817], ["O", 0.6414, 0.7271, 0.5551], ["Al", 0.719, 0.8699, 0.852], ["O", 0.0122, 0.1351, 0.2794], ["O", 0.8814, 0.7355, 0.4913], ["Al", 0.543, 0.8015, 0.355], ["Si", 0.2139, 0.3379, 0.6992], ["O", 0.017, 0.0638, 0.5171], ["O", 0.0533, 0.9617, 0.7564], ["O", 0.3617, 0.9076, 0.497], ["H", 0.1731, 0.6895, 0.2139], ["H", 0.1888, 0.4539, 0.2039], ["H", 0.7886, 0.7356, 0.2293], ["H", 0.1375, 0.9731, 0.2117], ["H", 0.6723, 0.3172, 0.9159], ["H", 0.5204, 0.0657, 0.8738], ["H", 0.7468, 0.0385, 0.907], ["H", 0.4125, 0.3934, 0.9013]]}, "definitions": "The barrier for holes is the channel's valence edge less the insulator's, and that for electrons is the insulator's conduction edge less the channel's. By our own rule, the glass's valence edge passes over one filled level for every 20 anions, which in oxides usually puts it 0.2 to 0.7 eV under the highest, and with nitrogen can put it further. Its conduction edge passes over up to as many empty levels that are spread over fewer than ten atoms.", "run_times": ["r²SCAN and HSE06 on the channel in our DFT code, 2 runs (3 to 12 atoms): 24 to 45 s each on 16 vCPUs (AMD EPYC, Intel Xeon).", "melt, quench and vibrations of the glass with PET-MAD, 6 runs (117 atoms): 1,820 to 1,961 s each on 4 vCPUs (AMD EPYC).", "r²SCAN relaxation of the glass in our DFT code, 6 runs (117 atoms): 81 to 266 s each on 16 vCPUs (AMD EPYC).", "levels of the glass in our DFT code, once with HSE06 and twice with dielectric-dependent PBE0, 6 runs (117 atoms): 115 to 319 s each on 16 vCPUs (AMD EPYC).", "melt and quench of the film with PET-MAD, 16 runs (155 atoms): 1,679 to 3,395 s each on 4 vCPUs (AMD EPYC, Intel Xeon).", "relaxation of the sheet on the film with PET-MAD and D3, 16 runs (191 atoms): 512 to 1,064 s each on 4 vCPUs (AMD EPYC).", "r²SCAN+rVV10 relaxation of the stack in our DFT code, 16 runs (191 atoms): 76 to 175 s each on 16 vCPUs (AMD EPYC, Intel Xeon)."]}